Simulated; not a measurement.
{"formula": "Ni12Ga3As", "space_group": "P4/mmm", "property": "Bader charges", "method": {"name": "r²SCAN, with Bader's analysis of the density", "program": "our DFT code", "known_error": "In our tests on over 100 crystals, our DFT code's and VASP's mean charges of an element differed by 0.01 e in the median, and by about 0.3 e at most, in perchlorates, where our DFT code's match a calculation with all the electrons."}, "notes": ["Sites are numbered by element in the order of the structure's list, and are given only where an element's atoms differ by 0.05 e or more.", "A Bader charge is not an oxidation state: in a salt it's usually smaller, and in an alloy it also counts how the atoms share the space.", "Our own script averages the atoms' charges, and gives any maximum of the density on a bond between two like atoms of a non-metal or metalloid to those atoms.", "Electrons between the atoms, as in an electride, count as an atom's unless the density has a maximum there."], "caution": "The crystal's structure or ground state is in some doubt; see the notes after the results.", "values": {"mean_charges_e": {"Ni": -0.1, "Ga": 0.46, "As": -0.15}, "charges_of_unlike_sites_e": {"Ni1": -0.15, "Ni2": 0.03, "Ni3": -0.14, "Ni4": -0.15, "Ni5": -0.05}, "mean_basin_volumes_Å3": {"Ni": 10.9, "Ga": 10.9, "As": 13.8}}, "structure": {"cell": {"a": 3.535, "c": 14.202}, "sites": [["Ni", "1a", 0, 0, 0], ["Ni", "1b", 0, 0, 0.5], ["Ni", "2g", 0, 0, 0.2507], ["Ni", "4i", 0, 0.5, 0.1247], ["Ni", "4i", 0, 0.5, 0.3751], ["Ga", "1c", 0.5, 0.5, 0], ["Ga", "2h", 0.5, 0.5, 0.2481], ["As", "1d", 0.5, 0.5, 0.5]], "relaxed_in": "r²SCAN", "starting_structure": "a calculated one from the Alexandria database"}, "ground_state": {"method": "r²SCAN", "program": "our DFT code", "energy_above_hull_meV_per_atom": 10, "magnetic_order": "antiferromagnetic", "kind_of_order_is_decided_in_this_method": false}, "notes_on_the_results": {"notes": ["The remaining notes are on the crystal's structure and ground state.", "The magnetic order is undecided, since the lowest states are too close to rank with confidence. DFT often gives a metal weak moments that the real one lacks, so this one's may not be real."]}, "run_times": {"this_property": ["Our DFT code, r²SCAN single point with Bader charges (32 atoms, 676 k-points, spin-polarised): 2.9 min on 16 vCPUs (AMD EPYC)."]}}